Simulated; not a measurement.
{"formula": "Ti", "space_group": "P6_3/mmc", "property": "the elastic constants, and the bulk, shear and Young's moduli", "method": {"name": "small strains, starting from the crystal as relaxed in r²SCAN", "program": "our DFT code", "run_in": "r²SCAN", "as_run": ["Our DFT code strained the relaxed crystal, in r²SCAN."], "in_general": "The cell is strained slightly along each independent direction, its atoms are relaxed, and the elastic constants are read from the stresses, in the ground state's own method and magnetic order. The moduli are Hill's means for a dense polycrystal at 0 K. They say how a perfect crystal gives at first, and nothing of when it yields or breaks. Our DFT code, VASP or ABINIT gives the forces and stresses, and our own scripts fit the constants to them. Outside our DFT code they also relax the atoms, and they correct VASP's stress for its cutoff."}, "notes": ["Our DFT code strained the relaxed crystal, in r²SCAN."], "structure": {"cell": {"a": 2.936, "c": 4.638}, "sites": [["Ti", "2c", "1/3", "2/3", 0.25]], "relaxed_in": "r²SCAN", "starting_structure": "a measured one from the Crystallography Open Database"}, "values": {"bulk_modulus_in_GPa": 118, "shear_modulus_in_GPa": 54, "Young's_modulus_in_GPa": 139}, "notes_on_the_results": {"notes": ["Elastic constants in GPa (atoms relaxed under strains of about 2%, x along a and y in the plane of a and b): C₁₁ = 190, C₁₂ = 87.2, C₁₃ = 76.4, C₃₃ = 198, C₄₄ = 52.2.", "A polycrystal, by Hill's mean: bulk modulus 118 GPa, shear modulus 53.6 GPa, Young's modulus 139 GPa, Poisson's ratio 0.30."]}, "run_times": {"this_calculation": ["Our DFT code, r²SCAN relaxation in a fixed cell for the elastic constants, 4 runs (2 atoms, 14,112 k-points): from 3 s (1 step) to 39 s (4 steps) on 16 vCPUs (AMD EPYC), summing to 68 s."]}}